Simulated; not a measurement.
{"formula": "FeZn15", "space_group": "P-6m2", "property": "relaxed structure and formation energy", "method": {"name": "r²SCAN", "program": "dft", "known_error": "On magnetic metals in our tests, it missed measured formation enthalpies by 0.08 eV per atom and volumes by 2% on average. Its competing phases and elements may have used any of our builds. Put on one zero, their energies agreed within 0.13 meV per atom in nine of ten, but about one magnetic run in fifty ended in another state."}, "notes": ["A learned potential took the relaxation's first steps, and DFT finished it. No distortion of lower symmetry was looked for, except any that an order of spins or orbitals brings, so the crystal may be unstable against one.", "The hull is built from a list of measured and predicted phases of these elements, in the same method. Most of those were relaxed by a learned potential and then loosely by DFT, which in a few left the potential's cell as it was.", "In our tests the cohesive energies of 22 transition metals missed by 0.4 eV per atom on average, and a compound carries its elements' errors in proportion.", "The states at the Fermi level are averaged over about 0.1 eV.", "A label such as Zn1 counts that element's sites, in the structure's order.", "The formation energy is relative to ferromagnetic bcc Fe and hcp Zn.", "Our list of phases has no other structure of this formula, so none was compared.", "r²SCAN puts the magnetic metals Cr, Fe and Co too low in energy beside many of their compounds, so one that has been made can seem unstable, most of all where that element is among its competing phases. In our tests, the formation energies of CoSb, Co₂P, Zr₂Co, HfCo₂, FeGe, FeSi and Cr₃Si lay about 0.1 to 0.2 eV per atom above measured ones, but those of Pt's alloys with Cr or Fe (CrPt₃, FePt, FePt₃ and Fe₃Pt) lay about as far below.", "r²SCAN can give a metal moments that are too large, or that the real one lacks, and can choose the wrong order."], "structure": {"cell": {"a": 5.451, "c": 8.604}, "sites": [["Fe", "1a", 0, 0, 0], ["Zn", "1b", 0, 0, 0.5], ["Zn", "2h", "1/3", "2/3", 0.2534], ["Zn", "3j", 0.4994, 0.5006, 0], ["Zn", "3k", 0.5014, 0.4986, 0.5], ["Zn", "6n", 0.8361, 0.1639, 0.2467]], "relaxed_in": "r²SCAN", "before_relaxation": {"source": "a calculated one from the Alexandria database", "space_group": "P-6m2", "cell": {"a": 5.426, "c": 9.107}, "sites": [["Fe", "1a", 0, 0, 0], ["Zn", "1b", 0, 0, 0.5], ["Zn", "2h", "1/3", "2/3", 0.2552], ["Zn", "3j", 0.4985, 0.5015, 0], ["Zn", "3k", 0.5015, 0.4985, 0.5], ["Zn", "6n", 0.8357, 0.1643, 0.2414]]}}, "values": {"formation_energy_eV_per_atom": 0.012, "energy_above_hull_meV_per_atom": 20, "cohesive_energy_eV_per_atom": 1.66, "band_gap_eV": 0.0, "states_at_fermi_level_per_eV_per_atom": 0.26, "unenhanced_sommerfeld_coefficient_mJ_per_K2_per_mol_of_atoms": 0.62, "density_g_per_cm3": 7.77, "volume_Å3_per_atom": 13.84, "magnetic_order": "antiferromagnetic", "kind_of_order_is_decided_in_this_method": true, "net_moment_μB_per_formula_unit": 0.0, "dimensions_of_bonding": 3, "is_polar": false, "nearest_neighbours_Å": {"Fe–Zn": 2.63, "Zn–Zn": 2.65}, "neighbours": {"Fe": "12 Zn (6 at 2.63 and 6 at 2.73 Å) [anticuboctahedron]", "Zn1": "12 Zn (6 at 2.67 and 6 at 2.73 Å) [anticuboctahedron]", "Zn2": "12 Zn (3 at 2.65, 3 at 2.69 and 6 at 2.73 Å) [anticuboctahedron]", "Zn3": "10 Zn at 2.65 to 2.74 Å and 2 Fe at 2.73 Å [anticuboctahedron]", "Zn4": "12 Zn at 2.65 to 2.75 Å [anticuboctahedron]", "Zn5": "1 Fe at 2.63 Å and 11 Zn at 2.65 to 2.77 Å [anticuboctahedron]"}, "lowest_mixture_of_other_formulas": [{"formula": "FeZn13", "space_group": "C2/m", "share_of_atoms": 0.875, "formation_energy_eV_per_atom": -0.009, "structure_is_from": "the Materials Project"}, {"formula": "Zn", "share_of_atoms": 0.125}], "energy_above_that_mixture_meV_per_atom": 20}, "notes_on_the_results": {"notes": ["The relaxed crystal is itself among the listed phases, one from Alexandria."]}, "run_times": {"relaxation_and_ground_state": ["The learned potential PET-OMat, first guess at the structure, which DFT may not use (16 atoms): 12 s on 4 vCPUs (AMD EPYC).", "r²SCAN single point, 3 runs (16 atoms): from 15 s (48 k-points, spin-polarised) to 45 s (245 k-points, spin-polarised, light settings) on 4 vCPUs (AMD EPYC), summing to 77 s.", "r²SCAN single point, 5 runs (spin-polarised): from 13 s (16 atoms, 320 k-points, light settings) to 2.6 min (32 atoms, 576 k-points) on 16 vCPUs, summing to 3.7 min.", "r²SCAN relaxation, 2 runs (spin-polarised, 5 steps): 26 s (16 atoms, 245 k-points) and 1.9 min (32 atoms, 576 k-points) on 16 vCPUs (AMD EPYC).", "r²SCAN single point, 3 runs (spin-polarised): from 2.0 min (32 atoms, 160 k-points, light settings) to 2.4 min (32 atoms, 256 k-points, light settings) on 16 vCPUs (AMD EPYC), summing to 6.6 min.", "r²SCAN relaxation (16 atoms, 1,152 k-points, spin-polarised, 4 steps): 5.3 min on 16 vCPUs (AMD EPYC).", "r²SCAN single point with band energies (32 atoms, 576 k-points, bands at 57 k-points, spin-polarised): 1.8 min on 16 vCPUs (AMD EPYC).", "Together these used 5.4 vCPU-hours."]}}